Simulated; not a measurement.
{"film": "amorphous InGaZnO₄ (cooled at 270 K/ps)", "defect": "one added H", "method": "Plane-wave PAW DFT in VASP 6.6.1, with the potentials In_d, Ga_d_GW, Zn, O and H, at 450 eV, in a periodic amorphous cell of about 72 metal atoms, made self-consistent at the one k-point (¼, ¼, ¼). Each run begins with a rough one in PBEsol, which in a charged cell gives a BRMIX warning, as it starts from neutral atoms. Every run is a single point at a structure that r²SCAN relaxed in our DFT code, in a cell that a learned potential had quenched. A defect's structure is a minimum from a search about one site. It needn't be the lowest there, nor its charge the stable one. The cell has one defect for about 100 O, and a uniform background cancels any charge. Its O are matched to the perfect film's by the least movement, which also names any vacant site, and a distance from the defect is from the nearest of that site and its H. r²SCAN and LAK are meta-GGAs, and HSE06 is a screened hybrid. A shift is a core electron's binding energy, as XPS sees it, less its element's mean in the perfect cell. An initial-state shift has no hole, and is that of the depth of r²SCAN's 1s level, for the metals too. A shift with the hole comes from the cost in total energy of taking an electron from one atom's O 1s, In 3d, Ga 2p or Zn 2p shell and out of the cell, while the valence electrons relax, without spin, and the atoms and the other core electrons are held. That cost less the 1s level's depth is set against its mean over eight O, or two atoms of that metal, drawn at random from the perfect cell, and the difference is added to the initial-state shift. A defect's cell is aligned with the perfect one on the levels of the half of the atoms that lie furthest from the defect. The atoms described are any hydroxyl's O, the nearest metal to any H on metal and, where electrons are trapped, the nearby metal or pair of metals whose spheres gain most s electrons in r²SCAN. Beside an H, those must also match the metals that hold the electrons in our DFT code. If that leaves no O or no metal, the most changed one is added, which is that within 4 Å whose 1s level the defect moves most, up or down. In, Ga and Zn count as bonded to O within 2.65, 2.35 and 2.5 Å, and to H within 2.45, 2.2 and 2.25, and H to O within 1.3.", "film's_making": "The film is modelled by 8 cubic, periodic and stoichiometric cells of 168 atoms, with no surface and no hydrogen of their own. A learned potential cooled each from a melt, at 270 K/ps from 1,900 to 700 K, at no pressure. r²SCAN relaxed the cells to zero pressure, though a cube keeps a shear stress of about 1 GPa, and aged them: it put a vacancy (neutral, and +2) or a proton at each O, or a hydride beside each metal atom, relaxed, undid that and relaxed again, and kept any form that was over 0.04 eV lower with no O–O or metal–metal bond. A wider search can still find lower ones. A sputtered or ALD film isn't made so, and its structure may differ.", "known_errors": "An initial-state shift can have the wrong sign beside a defect: in our first 450 or so defects, r²SCAN's hole added 0.4 to 1.0 eV at a hydroxyl, and took 0.3 to 1.0 eV from a metal with trapped electrons, 0.2 ± 0.1 from a hydride's metal and 0.1 ± 0.2 from an O beside a vacancy. Beside a charged defect that was alone, with no free carriers, the shifts would be roughly 0.2 eV higher for each positive charge and lower for each negative one, which can be 100% of them, and that isn't added. The few drawn atoms leave the zero of the shifts with a hole unsure by about 0.04 eV, or 8% of a shift of 0.5 eV. In five defects' cells, a cutoff of 600 eV or four k-points moved r²SCAN's shifts by at most 0.01 eV, or 2% of their mean size. Between gases, such shifts were within about 5% of those of PySCF with all electrons, though each metal had only two or three gases. No larger cell was tried, and no second code has repeated a film.", "lab_check": "Against hydroxyls' measured O 1s shifts in eight crystalline hydroxides and oxyhydroxides, r²SCAN's were 14% (0.16 eV) off on average, mostly too small, which passes our bar of 25%. LAK's and HSE06's were 12% off. In amorphous InGaZnO₄, ZnGa₂O₄ and ZnAl₂O₄, seven separations of O 1s from a metal's line, less the same in that metal's own oxide, were 92% (0.23 eV) off in r²SCAN, which misses that bar, though the sources themselves scatter by 0.1 to 0.3 eV. The shifts of metal–metal bonds in GaSe and InSe had the right sign and were 33% too small, but are too few for a test. No shift at a vacancy or a hydride was checked.", "series": "XPS shifts: added H atoms in amorphous InGaZnO₄ (cooled at 270 K/ps)", "cell": {"name": "cell 2, site 153", "atoms_with_no_defect": "In24 Ga24 Zn24 O96", "side_Å": 13.05, "film's_density_g/cm³": 5.75}, "charge": "−1", "hydrogen_is": "H on metal", "atoms_within_4_Å_of_the_defect_or_described_below,_by_their_numbers_in_this_cell,_xyz_in_Å": "H 168: 0.00 0.00 0.00; Zn 65: -0.25 0.73 -1.39; Zn 54: 0.07 1.67 1.14; O 158: -0.79 -1.21 2.22; In 23: -2.40 -0.38 1.07; O 154: 2.05 -1.57 0.63; O 153: 0.17 2.60 -0.70; O 73: -2.04 -1.68 -0.55; O 129: -1.80 1.58 1.35; Ga 36: 0.61 -2.19 1.56; O 103: 1.78 1.27 1.82; O 162: 0.66 0.10 -3.00; Zn 57: -0.80 -2.38 -1.88; Ga 24: 2.88 -0.04 1.27; O 139: -2.09 0.88 -2.21; O 101: 0.35 -3.65 0.50; In 6: 2.12 -3.27 -0.80", "about_this_form": ["This form came from a search for H on metal, which usually isn't the lowest at this charge: in r²SCAN a hydroxyl beside a metal–metal bond is often lower.", "The film doesn't go back once this defect is undone, so its changes include a lasting rearrangement."], "atoms": [{"line": "O 1s of atom 153", "is": "the most changed O within 4 Å", "neighbours_(and_how_many_O_each_metal_has)": "Ga at 1.87 Å (4 O), Zn at 2.04 Å (3 O), Zn at 2.06 Å (4 O), In at 2.18 Å (6 O)", "from_the_defect_Å": 2.69, "in_the_perfect_film": "Ga at 1.88 Å (4 O), Zn at 1.98 Å (4 O), Zn at 2.09 Å (4 O), In at 2.29 Å (6 O)", "moved_from_there_Å": 0.28, "initial-state_shift_in_r²SCAN_eV": -0.08, "of_which_the_change_from_the_perfect_film_eV": -0.27, "shift_with_the_hole_eV": {"r²SCAN": -0.13, "LAK": -0.14, "HSE06": -0.14}}, {"line": "Zn 2p of atom 65", "is": "the nearest metal to an H on metal", "neighbours": "O at 1.95, 2.01 and 2.04 Å; H at 1.59 Å; nearest metal Zn at 2.71 Å", "from_the_defect_Å": 1.59, "in_the_perfect_film": "O at 1.97, 1.98, 1.99 and 2.02 Å; nearest metal Zn at 2.80 Å", "moved_from_there_Å": 0.22, "initial-state_shift_in_r²SCAN_eV": 0.26, "of_which_the_change_from_the_perfect_film_eV": 0.37, "shift_with_the_hole_eV": {"r²SCAN": -0.16, "LAK": -0.17, "HSE06": -0.21}}], "other_atoms_within_4_Å": {"columns": "the atom (and its neighbours), its distance from the defect in Å, its initial-state shift in r²SCAN, and the change in that from the perfect film, in eV", "rows": ["Zn 54 (4 O and 1 H, was 4 O) 2.02 -0.46 -0.34", "O 158 (In2Ga) 2.65 -0.21 -0.01", "In 23 (6 O) 2.66 0.01 0.15", "O 154 (InGa2) 2.66 -0.15 -0.08", "O 73 (In2Zn2) 2.71 -0.34 -0.07", "O 129 (InZn2) 2.75 -0.65 -0.12", "Ga 36 (4 O) 2.76 -0.54 -0.06", "O 103 (InGaZn) 2.85 -0.38 -0.07", "O 162 (Zn4) 3.07 -0.16 0.12", "Zn 57 (4 O, was 5 O) 3.14 -0.10 0.25", "Ga 24 (4 O) 3.15 -0.25 -0.02", "O 139 (InGaZn2) 3.16 0.11 0.22", "O 101 (InGaZn, was InGaZn2) 3.70 -0.32 -0.25", "In 6 (6 O) 3.98 -0.11 -0.06"]}, "initial-state_shifts_in_r²SCAN_of_the_cell's_96_O": {"mean_change_from_the_perfect_film_of_the_9_within_4_Å_eV": -0.06, "greatest_eV": {"here": 0.9, "at_the_same_sites_in_the_perfect_film": 0.89}, "number_over_+0.8_eV": {"here": 3, "at_the_same_sites_in_the_perfect_film": 3}}, "rough_addition_to_the_shifts_beside_the_defect_if_it_were_alone,_with_no_background_or_free_carriers,_as_a_point_charge_in_the_film's_calculated_static_permittivity_eV": -0.21, "mean_seconds_for_one_hole_on_16_vCPUs,_with_the_last_two_starting_from_r²SCAN's_orbitals": {"the start in PBEsol": 304, "r²SCAN": 500, "LAK": 530, "HSE06": 3064}, "run_times": ["r²SCAN ground state, with core levels and field gradients, in VASP, 2 runs (168 to 169 atoms): 793 to 799 s each on 16 vCPUs (AMD EPYC).", "single points with a core hole in r²SCAN, then LAK, then HSE06, in VASP, 2 runs (169 atoms): 3,334 to 5,462 s each on 16 vCPUs (AMD EPYC).", "LAK ground state, with core levels and field gradients, in VASP (169 atoms): 1,668 s on 16 vCPUs (Intel Xeon).", "HSE06 ground state, with core levels and field gradients, in VASP (169 atoms): 3,943 s on 16 vCPUs (AMD EPYC)."]}